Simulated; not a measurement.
{"formula": "ScNi8In3", "space_group": "P3m1", "property": "orbital make-up of the electronic states", "method": {"name": "r²SCAN, with Löwdin's projections of the states", "program": "our DFT code", "known_error": "In our tests on 61 crystals, our DFT code and VASP agreed within 0.05 eV on a centre and 1 point on a share nine times in ten, but another choice of orbitals often changes a share by 10 to 60% of itself, and typically moves a centre by 0.1 eV, or by 0.3 for an early metal's d and 0.7 for a metal's p."}, "notes": ["Our DFT code projects the states on free atoms' orbitals, made orthogonal by Löwdin's method, and our own script averages over energy, so counts and shares are approximate.", "A shell's centre is the mean energy of the middle 80% of its filled states, over all its element's atoms, and its marks are the means around their 10% and 90% points. Its count includes its share of the bonds, so a formally empty shell has one too.", "Energies are from the Fermi level, and states are counted down to −12 eV, or −17 for Sc 3d, In 5s and In 5p. A shell may have gaps between its marks, so its centre is a mean and needn't be a level. Weight in a distant band can pull a mark far out, and the centre too.", "Densities of states are of both spins, and are converged to about 5%, except beside narrow peaks and in dips. Those at the Fermi level are averaged over about 0.1 eV, so beside a steep edge they take in its tail.", "The rest of the states lies in shells that aren't named, such as most elements' outer s, or in no orbital, as between the atoms. Most metals' empty p shells aren't projected on, so their neighbours' counts and shares take in part of that weight.", "The d shell of Sc is wide enough to take in part of the neighbours' states, so its weight in the filled states and at the Fermi level can be too high.", "These states are calculated without spin–orbit coupling, which would split In 5p."], "caution": "The crystal's structure or ground state is in some doubt; see the notes after the results.", "values": {"filled_shells": {"Sc 3d": {"electrons_per_atom": 2.0, "centre_eV": -2.39, "lower_mark_eV": -5.2, "upper_mark_eV": -0.4}, "Ni 3d": {"electrons_per_atom": 8.9, "centre_eV": -1.89, "lower_mark_eV": -3.5, "upper_mark_eV": -0.5}, "In 5s": {"electrons_per_atom": 1.2, "centre_eV": -6.63, "lower_mark_eV": -9.4, "upper_mark_eV": -1.9}, "In 5p": {"electrons_per_atom": 2.4, "centre_eV": -4.17, "lower_mark_eV": -7.6, "upper_mark_eV": -1.4}}, "states_at_the_fermi_level_per_eV_per_atom": 0.8, "mean_states_per_eV_per_atom_in_ranges_from_the_fermi_level": {"−1.5 to 0 eV": 1.73, "−0.3 to 0 eV": 1.15, "0 to 0.3 eV": 0.72, "0 to 1.5 eV": 0.49}, "shares_at_the_fermi_level_percent": {"Ni 3d": 76, "In 5p": 8, "Sc 3d": 3, "In 5s": 3, "the rest": 9}, "states_at_the_fermi_level_per_eV_per_atom_of_its_element": {"Sc 3d": 0.34, "Ni 3d": 0.92, "In 5s": 0.11, "In 5p": 0.27}}, "structure": {"cell": {"a": 4.873, "c": 7.859}, "sites": [["Sc", "1a", 0, 0, 0], ["Ni", "1b", "1/3", "2/3", 0.0688], ["Ni", "1b", "1/3", "2/3", 0.5717], ["Ni", "3d", 0.166, 0.834, 0.3175], ["Ni", "3d", 0.5007, 0.4993, 0.8201], ["In", "1a", 0, 0, 0.6289], ["In", "1c", "2/3", "1/3", 0.129], ["In", "1c", "2/3", "1/3", 0.5057]], "relaxed_in": "r²SCAN", "starting_structure": "a calculated one from the Alexandria database"}, "ground_state": {"method": "r²SCAN", "program": "our DFT code", "energy_above_hull_meV_per_atom": 72, "magnetic_order": "ferromagnetic"}, "notes_on_the_results": {"notes": ["Within 1.5 eV of the Fermi level the density of states, per eV and atom and averaged over about 0.1 eV, is highest (2.56) at −1.00 eV. Within 1.5 eV of the Fermi level it is lowest (0.26) at +1.15 eV.", "The remaining notes are on the crystal's structure and ground state.", "DFT often gives a metal weak moments that the real one lacks, so this one's may not be real."]}, "run_times": {"this_property": ["Our DFT code, r²SCAN single point with density of states (12 atoms, 405 k-points, 2,304-point k-mesh for the density of states, spin-polarised): 1.8 min on 16 vCPUs (Intel Xeon)."]}}